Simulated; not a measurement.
{"formula": "La12In3Ga", "space_group": "P4/mmm", "property": "orbital make-up of the electronic states", "method": {"name": "r²SCAN, with Löwdin's projections of the states", "program": "our DFT code", "known_error": "In our tests on 61 crystals, our DFT code and VASP agreed within 0.05 eV on a centre and 1 point on a share nine times in ten, but another choice of orbitals often changes a share by 10 to 60% of itself, and typically moves a centre by 0.1 eV, or by 0.3 for an early metal's d and 0.7 for a metal's p."}, "notes": ["Our DFT code projects the states on free atoms' orbitals, made orthogonal by Löwdin's method, and our own script averages over energy, so counts and shares are approximate.", "A shell's centre is the mean energy of the middle 80% of its filled states, over all its element's atoms, and its marks are the means around their 10% and 90% points. Its count includes its share of the bonds, so a formally empty shell has one too.", "Energies are from the Fermi level, and states are counted down to −12 eV, or −17 for La 5d, In 5s, In 5p, Ga 4s and Ga 4p. A shell may have gaps between its marks, so its centre is a mean and needn't be a level. Weight in a distant band can pull a mark far out, and the centre too.", "Densities of states are of both spins, and are converged to about 5%, except beside narrow peaks and in dips. Those at the Fermi level are averaged over about 0.1 eV, so beside a steep edge they take in its tail.", "The rest of the states lies in shells that aren't named, such as most elements' outer s, or in no orbital, as between the atoms. Most metals' empty p shells aren't projected on, so their neighbours' counts and shares take in part of that weight.", "The d shell of La is wide enough to take in part of the neighbours' states, so its weight in the filled states and at the Fermi level can be too high.", "The f shell of La is empty in the free atom, so its count is mixed in from other states, and its weight in the filled states and at the Fermi level depends much on the projection.", "These states are calculated without spin–orbit coupling, which would split In 5p."], "caution": "The crystal's structure or ground state is in some doubt; see the notes after the results.", "structure": {"cell": {"a": 5.046, "c": 20.157}, "sites": [["La", "1a", 0, 0, 0], ["La", "1b", 0, 0, 0.5], ["La", "2g", 0, 0, 0.2547], ["La", "4i", 0, 0.5, 0.1269], ["La", "4i", 0, 0.5, 0.3805], ["In", "1c", 0.5, 0.5, 0], ["In", "2h", 0.5, 0.5, 0.2532], ["Ga", "1d", 0.5, 0.5, 0.5]], "relaxed_in": "r²SCAN", "starting_structure": "a calculated one from the Alexandria database"}, "values": {"filled_shells": {"La 5d": {"electrons_per_atom": 2.3, "centre_eV": -1.05, "lower_mark_eV": -3.3, "upper_mark_eV": -0.2}, "La 4f": {"electrons_per_atom": 0.1, "centre_eV": -0.75, "lower_mark_eV": -2.1, "upper_mark_eV": -0.1}, "In 5s": {"electrons_per_atom": 1.2, "centre_eV": -5.16, "lower_mark_eV": -5.5, "upper_mark_eV": -4.5}, "In 5p": {"electrons_per_atom": 2.1, "centre_eV": -1.2, "lower_mark_eV": -2.0, "upper_mark_eV": -0.4}, "Ga 4s": {"electrons_per_atom": 1.2, "centre_eV": -5.63, "lower_mark_eV": -5.9, "upper_mark_eV": -4.9}, "Ga 4p": {"electrons_per_atom": 2.1, "centre_eV": -1.18, "lower_mark_eV": -2.0, "upper_mark_eV": -0.4}}, "states_at_the_fermi_level_per_eV_per_atom": 1.31, "mean_states_per_eV_per_atom_in_ranges_from_the_fermi_level": {"−1.5 to 0 eV": 1.27, "−0.3 to 0 eV": 1.09, "0 to 0.3 eV": 1.26, "0 to 1.5 eV": 1.4}, "shares_at_the_fermi_level_percent": {"La 5d": 74, "In 5p": 9, "La 4f": 8, "Ga 4p": 3, "the rest": 6}, "states_at_the_fermi_level_per_eV_per_atom_of_its_element": {"La 5d": 1.29, "La 4f": 0.14, "In 5s": 0.009, "In 5p": 0.64, "Ga 4s": 0.008, "Ga 4p": 0.69}}, "ground_state": {"method": "r²SCAN", "program": "our DFT code", "energy_above_hull_meV_per_atom": 24, "magnetic_order": "ferromagnetic", "kind_of_order_is_decided_in_this_method": false}, "notes_on_the_results": {"notes": ["Within 1.5 eV of the Fermi level the density of states, per eV and atom and averaged over about 0.1 eV, is highest (2.05) at +1.15 eV. Within 1.5 eV of the Fermi level it is lowest (0.90) at −0.30 eV.", "The remaining notes are on the crystal's structure and ground state.", "The magnetic order is undecided, since the lowest states are too close to rank with confidence. DFT often gives a metal weak moments that the real one lacks, so this one's may not be real."]}, "run_times": {"this_property": ["Our DFT code, r²SCAN single point with density of states, 2 runs (16 atoms, 676-point k-mesh for the density of states, spin-polarised): 2.1 min (147 k-points) and 2.3 min (363 k-points) on 16 vCPUs (AMD EPYC)."]}}